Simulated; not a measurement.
{"formula": "Co2FeF6", "space_group": "C2/m", "property": "band gap", "method": {"name": "HSE06, without phonons or spin–orbit coupling", "program": "dft", "known_error": "In our tests on 44 magnetic insulators of 3d metals, HSE06 missed the measured gap, mostly an edge of absorption, by 0.7 eV on average, and was usually too wide."}, "notes": ["The least direct gap is taken within one spin.", "Excitations within a partly filled d shell can absorb light far below this gap.", "The remaining notes are on the crystal's structure and ground state.", "r²SCAN+U can choose the wrong magnetic order, or give one to a crystal that really has none.", "With a U, an order of the d orbitals can distort a crystal far more than it really does."], "caution": "The crystal's structure or ground state is in some doubt; see the notes after the results.", "structure": {"cell": {"a": 5.183, "b": 9.129, "c": 4.455, "beta": 90.89}, "sites": [["Co", "4g", 0, 0.3331, 0], ["Fe", "2c", 0, 0, 0.5], ["F", "4i", 0.3282, 0, 0.7591], ["F", "8j", 0.1704, 0.1679, 0.239]], "relaxed_in": "r²SCAN+U (U = 2.3 eV on Co and 2.5 eV on Fe)", "starting_structure": "a calculated one from the Alexandria database"}, "values": {"band_gap_eV": 3.51, "gap_type": "between opposite spins", "valence_top_at": "Γ", "conduction_bottom_at": "Γ", "least_direct_gap_eV": 3.62, "least_direct_gap_at": "Γ", "sizes_of_the_largest_moments_within_atomic_spheres_μB": {"Fe": 3.48, "Co": 2.65}}, "ground_state": {"method": "r²SCAN+U", "program": "dft", "energy_above_hull_meV_per_atom": 31, "band_gap_eV": 2.59, "magnetic_order": "ferrimagnetic"}, "notes_on_the_results": {"notes": ["The valence top is in the majority spin, and the conduction bottom in the other.", "The remaining notes are on the crystal's structure and ground state.", "The crystal's relaxation began in space group P-31m with 9 atoms in the primitive cell, and didn't keep that symmetry.", "Another structure of this formula, one built by analogy with a form of Ag₂FeF₆, in space group P4_2/mnm, lies 29 meV per atom below the crystal."]}, "run_times": {"this_property": ["HSE06 single point with band energies (9 atoms, 64 k-points, bands at 1 k-point, spin-polarised): 52 s on 16 vCPUs (Intel Xeon)."]}}